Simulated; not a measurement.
{"formula": "BaV2O5", "space_group": "Pmmn", "property": "magnetic ground state among collinear orders", "method": {"name": "r²SCAN+U (U = 1 eV on V)", "program": "dft", "known_error": "On oxides and halides with a U in our tests, it told rightly whether a magnet has a net moment or is an antiferromagnet in 158 of 184, missed measured ordered moments by 0.3 μB on average, and gave an order to 10 of 11 that really have none. Its competing phases and elements may have used one too. Put on one zero, their energies agreed within 0.13 meV per atom in nine of ten, but about one magnetic run in fifty ended in another state."}, "notes": ["The moments are spins alone, and a site's is that within a sphere whose radius is about 0.4 of its atom's shortest bond.", "A label such as O3 counts that element's sites, in the structure's order.", "A U can give moments to a compound with one d electron that really has none, as it does the metal SrVO₃, and VO₂, whose ions really pair."], "caution": "Some of these results are doubtful; see the notes after them.", "structure": {"origin_choice": 2, "cell": {"a": 3.852, "b": 10.876, "c": 5.546}, "sites": [["Ba", "2a", 0.25, 0.25, 0.112], ["V", "4e", 0.25, 0.5947, 0.4026], ["O", "2b", 0.25, 0.75, 0.5597], ["O", "4e", 0.25, 0.0739, 0.506], ["O", "4e", 0.25, 0.6086, 0.1066]], "relaxed_in": "r²SCAN+U (U = 1 eV on V)", "starting_structure": "a guess, made by putting other elements into another crystal's structure, and relaxing or resizing it with learned potentials"}, "values": {"magnetic_order": "antiferromagnetic", "kind_of_order_is_decided_in_this_method": true, "net_moment_μB_per_formula_unit": 0.0, "site_moments_μB": {"V": [0.71, -0.71], "O3": [0.08, -0.08]}, "list_of_orders": [{"order": "the ground state's order (spins opposed in none of the V–V pairs at 3.01 Å, all at 3.35 Å, none at 3.86 Å, none at 5.31 Å and all at 7.44 Å)", "energy_meV_per_magnetic_atom": -8.6}, {"order": "spins opposed in none of the V–V pairs at 3.01 Å, all at 3.35 Å, none at 3.86 Å, all at 5.31 Å and all at 7.44 Å", "energy_meV_per_magnetic_atom": -8.5}, {"order": "parallel spins", "energy_meV_per_magnetic_atom": 0}, {"order": "spins opposed in none of the V–V pairs at 3.01 Å, none at 3.35 Å, none at 3.86 Å, all at 5.31 Å and none at 7.44 Å", "energy_meV_per_magnetic_atom": 0.3}, {"order": "spins opposed in half of the V–V pairs at 3.01 Å, all at 3.35 Å, all at 3.86 Å, half at 5.31 Å and all at 7.44 Å", "energy_meV_per_magnetic_atom": 1.5}]}, "ground_state": {"method": "r²SCAN+U", "program": "dft", "energy_above_hull_meV_per_atom": 37}, "notes_on_the_results": {"notes": ["By their coarse meshes of k-points, the list's energies can be several meV off.", "Spins are parallel out to 3.02 Å, and opposed in all of the V–V pairs at 3.38 Å and in none at 3.85 Å. The spins form (010) layers 2.1 to 3.4 Å apart, two up and two down. The pairs that O bridges at over 140° are V–O–V at 3.85 Å (148°), all parallel.", "This is the lowest state found from 18 collinear starts. The list's distances and energies, per V, are from rougher runs with fewer k-points, on the structure relaxed from parallel spins. With the two compared states relaxed and with the full k-points, this state lies 9.8 meV per V below parallel spins. The list leaves out further states, from +1.5 up.", "The electrons with a U may settle in several states, and this is the lowest that a search found in this cell."]}}